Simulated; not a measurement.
{"formula": "MgNi4P3", "space_group": "P4/mmm", "property": "relaxed structure and formation energy", "method": {"name": "r²SCAN", "program": "dft", "known_error": "On compounds other than oxides and halides in our tests, it missed measured formation enthalpies by 0.06 eV per atom and volumes by 1.6% on average. Its competing phases and elements may have used any of our builds. Put on one zero, their energies agreed within 0.13 meV per atom in nine of ten, but about one magnetic run in fifty ended in another state."}, "notes": ["A learned potential took the relaxation's first steps, and DFT finished it. No distortion of lower symmetry was looked for, except any that an order of spins or orbitals brings, so the crystal may be unstable against one.", "The hull is built from a list of measured and predicted phases of these elements, in the same method. Most of those were relaxed by a learned potential and then loosely by DFT, which in a few left the potential's cell as it was.", "In our tests the cohesive energies of 22 transition metals missed by 0.4 eV per atom on average, and a compound carries its elements' errors in proportion.", "The states at the Fermi level are averaged over about 0.1 eV.", "A label such as P1 counts that element's sites, in the structure's order.", "The formation energy is relative to hcp Mg, ferromagnetic fcc Ni and black P (measured enthalpies usually start from red P or else from white P, which lies higher).", "Our list of phases has no other structure of this formula, so none was compared."], "values": {"formation_energy_eV_per_atom": -0.576, "energy_above_hull_meV_per_atom": 7, "cohesive_energy_eV_per_atom": 4.39, "band_gap_eV": 0.0, "states_at_fermi_level_per_eV_per_atom": 0.53, "unenhanced_sommerfeld_coefficient_mJ_per_K2_per_mol_of_atoms": 1.24, "density_g_per_cm3": 5.82, "volume_Å3_per_atom": 12.56, "magnetic_order": "none", "dimensions_of_bonding": 3, "is_polar": false, "nearest_neighbours_Å": {"P–P": 2.18, "Ni–P": 2.2, "Mg–P": 2.89}, "neighbours": {"Mg": "8 P at 2.89 Å and 8 Ni at 2.91 Å", "Ni": "4 P (2 at 2.20 and 2 at 2.29 Å) and 5 Ni (1 at 2.58 and 4 at 2.68 Å) [NiP₄ tetrahedron, angles 107 to 119°]", "P1": "8 Ni at 2.29 Å", "P2": "1 P at 2.18 Å, 4 Ni at 2.20 Å and 4 Mg at 2.89 Å"}, "shortest_distances_of_other_pairs_Å": {"Mg–Mg": 3.79}, "lowest_mixture_of_other_formulas": [{"formula": "Mg2Ni12P7", "space_group": "P-6", "share_of_atoms": 0.578, "formation_energy_eV_per_atom": -0.577, "structure_is_by_analogy": true}, {"formula": "Ni5P4", "space_group": "P6_3mc", "share_of_atoms": 0.305, "formation_energy_eV_per_atom": -0.504, "structure_is_from": "the Materials Project"}, {"formula": "Mg3P2", "space_group": "Ia-3", "share_of_atoms": 0.117, "formation_energy_eV_per_atom": -0.824, "structure_is_from": "the Materials Project"}], "energy_above_that_mixture_meV_per_atom": 7}, "structure": {"cell": {"a": 3.791, "c": 6.99}, "sites": [["Mg", "1a", 0, 0, 0], ["Ni", "4i", 0, 0.5, 0.3155], ["P", "1b", 0, 0, 0.5], ["P", "2h", 0.5, 0.5, 0.156]], "relaxed_in": "r²SCAN", "before_relaxation": {"source": "a calculated one from the Alexandria database", "space_group": "P4/mmm", "cell": {"a": 3.83, "c": 7.032}, "sites": [["Mg", "1a", 0, 0, 0], ["Ni", "4i", 0, 0.5, 0.3148], ["P", "1b", 0, 0, 0.5], ["P", "2h", 0.5, 0.5, 0.1557]]}}, "notes_on_the_results": {"notes": ["Through its 8 P, Mg shares faces with 4 Mg, edges with 4 Mg and 8 Ni, and corners with 16 Ni. Through its 4 P, Ni shares edges with 2 Mg and 5 Ni, and corners with 4 Mg and 10 Ni (Ni–P–Ni 108 to 180°).", "The relaxed crystal is itself among the listed phases, one from Alexandria.", "No lower state came from starting with parallel or opposed spins. The first, coarse run had moments, which died in the relaxation."]}, "run_times": {"relaxation_and_ground_state": ["The learned potential PET-OMat, first guess at the structure, which DFT may not use (8 atoms): 9 s on 4 vCPUs (AMD EPYC).", "r²SCAN single point, 12 runs: from 5 s (8 atoms, 100 k-points, spin-polarised) to 30 s (16 atoms, 196 k-points, spin-polarised, light settings) on 4 vCPUs, summing to 2.3 min.", "r²SCAN relaxation, 2 runs (8 atoms, 384 k-points, spin-polarised, 6 steps): 16 to 19 s each on 4 vCPUs (Intel Xeon 6975P-C).", "r²SCAN single point with band energies (8 atoms, 432 k-points, bands at 209 k-points): 10 s on 4 vCPUs (AMD EPYC 9R45).", "Together these used 13 vCPU-minutes."]}}